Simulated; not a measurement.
{"formula": "YVO4", "space_group": "I4_1/amd", "property": "the electronic and static permittivities, Born charges and optical vibrations at Γ", "method": {"name": "the dielectric response, starting from the crystal as relaxed in HSE06", "program": "our DFT code", "run_in": "HSE06", "as_run": ["Our DFT code calculated the response to a field and the vibrations at Γ by perturbation theory in HSE06, for the relaxed crystal. The force constants come from a coarser k-mesh than usual, and are corrected by the change that r²SCAN shows between the two."], "by_quantity": ["birefringence: HSE06, of the electrons alone, at long wavelengths; in size", "refractive index: HSE06, of the electrons alone, at long wavelengths"], "in_general": "Perturbation theory gives the electronic permittivity and, except in most magnets, the Born charges. Where it can't take the ground state's functional, another stands in. Harmonic vibrations give the ions' part. Against measurements, r²SCAN's electronic permittivity was typically 5% off (HSE06's 2%), at worst 31% high or 66% low, and the top frequency 3%. Across 120 crystals, r²SCAN's static permittivity was typically 4% off below 20, and 21% above. Our DFT code gives the electrons' response and force constants. A repeat uses VASP. Our own scripts take slopes where runs give only forces or Berry phases, impose symmetry and sum rules, find the modes, and apply Gonze and Lee's formulas."}, "notes": ["Our DFT code calculated the response to a field and the vibrations at Γ by perturbation theory in HSE06, for the relaxed crystal. The force constants come from a coarser k-mesh than usual, and are corrected by the change that r²SCAN shows between the two."], "values": {"electronic_permittivity": 3.74, "static_permittivity": 11.5, "refractive_index": 1.933, "birefringence": 0.177, "lowest_optical_vibration_at_Γ_in_cm⁻¹": 105, "highest_vibration_at_Γ_without_the_longitudinal_shift_in_cm⁻¹": 938, "highest_vibration_at_Γ_with_the_longitudinal_shift_in_cm⁻¹": 991}, "structure": {"origin_choice": 2, "cell": {"a": 7.124, "c": 6.263}, "sites": [["Y", "4a", 0, 0.75, 0.125], ["V", "4b", 0, 0.25, 0.375], ["O", "16h", 0, 0.0671, 0.202]], "relaxed_in": "HSE06", "starting_structure": "a measured one from the Crystallography Open Database"}, "notes_on_the_results": {"notes": ["Electronic permittivity ε∞, with the ions held: 3.51 in the plane of a and b and 4.20 along c, with a mean of 3.74. Well below the gap and above the vibrations, the mean gives a refractive index of 1.933, and the birefringence is 0.177, with the higher index for a field along c.", "Born charges in e, as means over directions: Y +4.33 (principal values +4.09, +4.09 and +4.83), V +3.98 (principal values +3.52, +3.52 and +4.90), O −2.08 (principal values −3.94, −1.47 and −0.82).", "Static permittivity, with the ions free and the cell held: 9.47 in the plane of a and b and 15.5 along c, with a mean of 11.5. Of the 7.74 that the ions add to the mean, 3.22 comes from the vibration at 227 cm⁻¹ (kinetic energy 52% Y and 42% O), 2.27 from that at 195 cm⁻¹ (42% Y, 34% O and 24% V) and 0.95 from that at 800 cm⁻¹ (66% O and 34% V). The polar vibrations' mean frequency, weighted by what each adds and taken over inverse squares, is 239 cm⁻¹.", "Optical vibrations at Γ, without the longitudinal shift, run from 105 to 938 cm⁻¹, and number 33. The lowest one's kinetic energy is 100% O, and the highest one's 100% O. With the field that a long polar wave brings, the highest frequency in any direction is 991 cm⁻¹, and that vibration's kinetic energy is 66% O and 34% V."]}, "run_times": {"this_calculation": ["Our DFT code, HSE06 DFPT Γ-point phonons with their ground state (12 atoms, 45 k-points): 7.3 min on 16 vCPUs (AMD EPYC).", "Our DFT code, r²SCAN DFPT Γ-point phonons with their ground state, 2 runs (12 atoms): 52 s (45 k-points) and 82 s (4×4×4 k-mesh) on 16 vCPUs.", "Our DFT code, HSE06 single point (12 atoms, 3×3×3 k-mesh): 16 s on 16 vCPUs (Intel Xeon).", "Our DFT code, HSE06 DFPT permittivity and Born charges with their ground state (12 atoms, 3×3×3 k-mesh): 56 s on 16 vCPUs (AMD EPYC).", "Together these used 2.9 vCPU-hours."]}}